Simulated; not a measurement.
{"formula": "Ni5AlP", "space_group": "P4/mmm", "property": "orbital make-up of the electronic states", "method": {"name": "r²SCAN, with Löwdin's projections of the states", "program": "our DFT code", "known_error": "In our tests on 61 crystals, our DFT code and VASP agreed within 0.05 eV on a centre and 1 point on a share nine times in ten, but another choice of orbitals often changes a share by 10 to 60% of itself, and typically moves a centre by 0.1 eV, or by 0.3 for an early metal's d and 0.7 for a metal's p."}, "notes": ["Our DFT code projects the states on free atoms' orbitals, made orthogonal by Löwdin's method, and our own script averages over energy, so counts and shares are approximate.", "A shell's centre is the mean energy of the middle 80% of its filled states, over all its element's atoms, and its marks are the means around their 10% and 90% points. Its count includes its share of the bonds, so a formally empty shell has one too.", "Energies are from the Fermi level, and states are counted down to −12 eV, or −17 for Al 3p and P 3p. A shell may have gaps between its marks, so its centre is a mean and needn't be a level. Weight in a distant band can pull a mark far out, and the centre too.", "Densities of states are of both spins, and are converged to about 5%, except beside narrow peaks and in dips. Those at the Fermi level are averaged over about 0.1 eV, so beside a steep edge they take in its tail.", "The rest of the states lies in shells that aren't named, such as most elements' outer s, or in no orbital, as between the atoms. Most metals' empty p shells aren't projected on, so their neighbours' counts and shares take in part of that weight."], "structure": {"cell": {"a": 3.568, "c": 6.154}, "sites": [["Ni", "1a", 0, 0, 0], ["Ni", "4i", 0, 0.5, 0.2873], ["Al", "1c", 0.5, 0.5, 0], ["P", "1b", 0, 0, 0.5]], "relaxed_in": "r²SCAN", "starting_structure": "a calculated one, made by putting other elements into a structure from the Materials Project or the Crystallography Open Database and relaxing it with the learned potential PET-OMat"}, "values": {"filled_shells": {"Ni 3d": {"electrons_per_atom": 8.9, "centre_eV": -2.21, "lower_mark_eV": -4.2, "upper_mark_eV": -0.9}, "Al 3p": {"electrons_per_atom": 2.5, "centre_eV": -4.23, "lower_mark_eV": -7.4, "upper_mark_eV": -2.0}, "P 3p": {"electrons_per_atom": 3.8, "centre_eV": -5.79, "lower_mark_eV": -7.5, "upper_mark_eV": -2.1}}, "states_at_the_fermi_level_per_eV_per_atom": 0.15, "mean_states_per_eV_per_atom_in_ranges_from_the_fermi_level": {"−1.5 to 0 eV": 1.43, "−0.3 to 0 eV": 0.15, "0 to 0.3 eV": 0.21, "0 to 1.5 eV": 0.41}, "shares_at_the_fermi_level_percent": {"Ni 3d": 70, "Al 3p": 10, "P 3p": 9, "the rest": 11}, "states_at_the_fermi_level_per_eV_per_atom_of_its_element": {"Ni 3d": 0.15, "Al 3p": 0.098, "P 3p": 0.094}}, "ground_state": {"method": "r²SCAN", "program": "our DFT code", "energy_above_hull_meV_per_atom": 0, "magnetic_order": "none"}, "notes_on_the_results": {"notes": ["Within 1.5 eV of the Fermi level the density of states, per eV and atom and averaged over about 0.1 eV, is highest (3.02) at −1.25 eV. It stays above half of that from −2.38 to −0.98 eV, which reaches beyond those 1.5 eV. Within 1.5 eV of the Fermi level it is lowest (0.14) at −0.10 eV."]}, "run_times": {"this_property": ["Our DFT code, r²SCAN single point with density of states (7 atoms, 600 k-points, 3,564-point k-mesh for the density of states): 35 s on 4 vCPUs (AMD EPYC)."]}}